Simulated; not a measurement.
{"formula": "Tl3LaTm2Se6", "space_group": "C2/m", "property": "effective masses", "method": {"name": "r²SCAN+rVV10 without spin–orbit coupling or phonons, as the bare bands' conductivity masses, averaged over each edge's carriers at 300 K", "program": "Our DFT code and BoltzTraP2 26.3.1", "known_error": "We have no test with 4f electrons in the core, and in our tests against HSE06 with spin–orbit coupling, r²SCAN's mean masses were 8% off for the electrons of 12 semiconductors and 13% off for the holes of nine, which were mostly too light."}, "notes": ["A carrier's mass is the harmonic mean over directions.", "The distance to the next band is the least at one k-point, among the states within 0.1 eV of the edge.", "Spin–orbit coupling on its heavy atoms can change the masses markedly.", "Real 4f levels, which are left out, can lie within the gap, and then take the place of a band edge.", "Coordinates of k are in the reciprocal axes of the conventional cell.", "The remaining notes are on the crystal's structure and ground state.", "Tm is calculated as trivalent, with its 4f electrons held in the core, so their moment and levels are left out. Its PAW file is pslibrary's, regenerated with an added f projector that was set by agreement with VASP.", "Tm's empty 4f level may really lie below the conduction band, and narrow the gap.", "The gap in r²SCAN+rVV10 is typically 20 to 30% too narrow, by our tests.", "The ground state's values with spin–orbit coupling are our DFT code's without it, plus the changes that VASP finds in r²SCAN, since our DFT code can't add it with our PAW files that hold 4f electrons in the core."], "values": {"electron_mass_mₑ": 0.79, "electron_masses_by_direction_mₑ": {"at 7° from a": 0.57, "along b": 0.96, "at 7° from the normal to the ab plane": 1.0}, "electron_density_of_states_mass_mₑ": 2.4, "effective_density_of_conduction_states_at_300_K_per_cm3": 9.6e+19, "conduction_bottom_at": "near k = (0.36, 0.9, −0.45)", "distance_to_the_next_conduction_band_eV": 0.01, "hole_mass_mₑ": 0.31, "hole_masses_by_direction_mₑ": {"normal to the ab plane": 0.18, "along b": 0.48, "along a": 0.48}, "hole_density_of_states_mass_mₑ": 0.33, "effective_density_of_valence_states_at_300_K_per_cm3": 4.8e+18, "valence_top_at": "zone-boundary point k = (0, 0, 0.5)", "distance_to_the_next_valence_band_eV": 1.0}, "structure": {"cell": {"a": 7.243, "b": 12.53, "c": 8.037, "beta": 107.45}, "sites": [["Tl", "2a", 0, 0, 0], ["Tl", "4g", 0, 0.3374, 0], ["La", "2d", 0, 0.5, 0.5], ["Tm", "4h", 0, 0.167, 0.5], ["Se", "4i", 0.2177, 0, 0.7035], ["Se", "8j", 0.2443, 0.325, 0.708]], "relaxed_in": "r²SCAN+rVV10", "starting_structure": "a calculated one from the Alexandria database"}, "ground_state": {"method": "r²SCAN+rVV10", "program": "our DFT code", "energy_above_hull_meV_per_atom": 8, "magnetic_order_without_4f_moments": "none"}, "run_times": {"this_property": ["Our DFT code, r²SCAN+rVV10 single point with band energies, 6 runs (12 atoms, 24 k-points): from 6 s (bands at 55 k-points) to 58 s (bands at 320 k-points) on 16 vCPUs, summing to 2.5 min.", "Our DFT code, r²SCAN+rVV10 single point with band energies (12 atoms, 24 k-points, bands at 1 k-point): 18 s on 4 vCPUs (Intel Xeon).", "BoltzTraP2, band interpolation and Boltzmann transport (12 atoms, 5 bands, 702 irreducible k-points): 32 s on 4 vCPUs (AMD EPYC).", "Together these used 44 vCPU-minutes."]}}